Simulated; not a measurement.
{"formula": "Sc5Si2Te", "space_group": "I4/mcm", "property": "plasma frequency and Fermi velocity", "method": {"name": "r²SCAN", "program": "The DFT code and BoltzTraP2 26.3.1", "known_error": "In our tests on 28 metals, its plasma frequencies missed the measured ones by 13% in the median and were mostly too high, most of all in the magnets Fe and FeSn, at 1.7 and 2.6 times the measured."}, "notes": ["BoltzTraP2 interpolated the bands from 75 irreducible k-points. The sums over the Fermi surface are at 300 K, without spin–orbit coupling. The plasma frequency is Drude's, unscreened. All electrons are taken to have one mean free path λ, which isn't calculated. Correlations that make electrons heavier are left out.", "These are the figures of the magnetic order that is given, and can change much with that order.", "The remaining notes are on the crystal's structure and ground state.", "r²SCAN can give a metal moments that are too large, or that the real one lacks, and can choose the wrong order."], "values": {"plasma_frequency_eV": 2.13, "rms_fermi_velocity_1e5_m_per_s": 2.16, "resistivity_times_mean_free_path_1e-16_ohm_m2": 25.7, "lowest_plasma_frequency_eV": 1.95, "highest_plasma_frequency_eV": 2.21, "resistivity_times_mean_free_path_along_best_axis_1e-16_ohm_m2": 24.7, "resistivity_times_mean_free_path_along_worst_axis_1e-16_ohm_m2": 28.1, "spin_polarisation_of_current_percent": 6}, "structure": {"cell": {"a": 7.129, "c": 13.013}, "sites": [["Sc", "4c", 0, 0, 0], ["Sc", "16l", 0.1642, 0.6642, 0.1405], ["Si", "8h", 0.3683, 0.8683, 0], ["Te", "4a", 0, 0, 0.25]], "relaxed_in": "r²SCAN", "starting_structure": "a calculated one from the Alexandria database"}, "ground_state": {"method": "r²SCAN", "program": "dft", "energy_above_hull_meV_per_atom": 46, "magnetic_order": "ferromagnetic"}, "notes_on_the_results": {"notes": ["The plasma frequency is 2.21 eV in the ab plane and 1.95 along c, with a root mean square of 2.13.", "The resistivity times λ is 24.7 × 10⁻¹⁶ Ω m² in the ab plane and 28.1 along c, with a harmonic mean of 25.7.", "The mean plasma frequency is 1.55 eV for the majority spin and 1.46 eV for the minority spin, which add in squares. In these sums the two spins have 0.56 and 0.21 states per eV and atom, with root-mean-square velocities of 1.84 and 2.83 × 10⁵ m/s. With one relaxation time, the current's spin polarisation is 6%, in favour of the majority spin."]}, "run_times": {"this_property": ["r²SCAN single point with band energies, 3 runs (16 atoms, 288 k-points, spin-polarised): from 20 s (bands at 30 k-points) to 66 s (bands at 320 k-points) on 16 vCPUs (AMD EPYC), summing to 1.9 min.", "BoltzTraP2, band interpolation and Boltzmann transport, 2 runs (16 atoms, 19 bands): 7 s (75 irreducible k-points) and 8 s (30 irreducible k-points) on 4 vCPUs (AMD EPYC).", "Together these used 31 vCPU-minutes."]}}